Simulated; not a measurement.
{"formula": "TiSn9O20", "space_group": "C2/m", "property": "Seebeck coefficient against doping and temperature", "of": {"carriers": "holes"}, "method": {"name": "Boltzmann equation at a constant relaxation time, on HSE06's bands with spin–orbit coupling, as our own script fitted them to its levels and r²SCAN's", "program": "The DFT code and BoltzTraP2 26.3.1", "known_error": "In our only tests with gaps over 1 eV in r²SCAN, on three oxides and TiCoSb, whose gaps reach 2.2 eV, it fell short of all 14 measured coefficients, typically by a third."}, "notes": ["But for a few atoms, the crystal's cell is nearly 5 copies of a smaller one. The smaller cell's bands and phonon branches are folded into this one's zone, so a gap may be direct, or a state or mode lie at Γ, only by that folding.", "BoltzTraP2 interpolated the bands from 128 k-points that symmetry leaves distinct, and misses further points near the edges by about 2 meV.", "Each mass is that of one parabolic band with as many holes and the same conductivity or Seebeck coefficient.", "The values without an axis are for grains of all orientations side by side. In so low a symmetry the axes are the conductivity's principal ones, which are found anew at each doping and temperature.", "While one sign of carrier conducts, the coefficient depends on how the relaxation time changes with energy, and not on its length. The second set of values has scattering in proportion to the density of states, which in doped crystals missed measurements by more, nearly always falling short, and sometimes had the wrong sign.", "The highest power factor is sought among the dopings of 10¹⁷ to 10²¹ per cm³ that give the coefficient the carriers' own sign, and leave the Fermi level within 0.5 eV of the gap.", "Doping only moves the Fermi level in the static crystal's bands, which is crude at 10²¹ per cm³. Phonon drag and polarons are left out, and whether the crystal can be so doped or so heated isn't calculated.", "The remaining notes are on the crystal's structure and ground state.", "The gap in r²SCAN is typically 20 to 30% too narrow, by our tests."], "structure": {"cell": {"a": 14.379, "b": 6.705, "c": 7.425, "beta": 92.48}, "sites": [["Ti", "2a", 0, 0, 0], ["Sn", "2c", 0, 0, 0.5], ["Sn", "4i", 0.1976, 0, 0.1988], ["Sn", "4i", 0.1994, 0, 0.7015], ["Sn", "4i", 0.3992, 0, 0.4013], ["Sn", "4i", 0.4012, 0, 0.9022], ["O", "4g", 0, 0.2987, 0], ["O", "4i", 0.0565, 0, 0.2469], ["O", "4i", 0.1329, 0, 0.9428], ["O", "4i", 0.2599, 0, 0.4554], ["O", "4i", 0.338, 0, 0.1451], ["O", "4i", 0.4618, 0, 0.6567], ["O", "8j", 0.1009, 0.1946, 0.5952], ["O", "8j", 0.1999, 0.3056, 0.1976]], "relaxed_in": "r²SCAN", "starting_structure": "a calculated one from the Materials Project"}, "values": {"net_doping_per_cm3": [1e+18, 1e+19, 1e+20, 1e+21], "seebeck_coefficient_microvolt_per_K": {"300 K": [546, 349, 166, 45], "600 K": [637, 440, 246, 80], "900 K": [687, 488, 292, 110]}, "seebeck_coefficient_with_scattering_by_density_of_states_microvolt_per_K": {"300 K": [488, 293, 117, 8], "600 K": [577, 380, 188, 28], "900 K": [628, 430, 234, 54]}, "seebeck_coefficient_by_axis_microvolt_per_K": {"best conducting": {"300 K": [545, 349, 165, 53], "600 K": [642, 444, 252, 90], "900 K": [694, 496, 300, 119]}, "second": {"300 K": [546, 349, 166, 42], "600 K": [636, 438, 244, 76], "900 K": [683, 485, 289, 106]}, "third": {"300 K": [546, 349, 166, 38], "600 K": [634, 436, 242, 69], "900 K": [681, 483, 286, 103]}}, "conductivity_over_relaxation_time_1e18_per_ohm_m_s": {"300 K": [0.018, 0.18, 1.7, 13], "600 K": [0.015, 0.15, 1.5, 11], "900 K": [0.012, 0.12, 1.2, 9.1]}, "conductivity_over_relaxation_time_by_axis_1e18_per_ohm_m_s": {"best conducting": {"300 K": [0.019, 0.19, 1.8, 14], "600 K": [0.017, 0.17, 1.6, 13], "900 K": [0.014, 0.14, 1.4, 11]}, "second": {"300 K": [0.019, 0.19, 1.8, 14], "600 K": [0.016, 0.16, 1.6, 12], "900 K": [0.013, 0.13, 1.3, 9.6]}, "third": {"300 K": [0.015, 0.14, 1.4, 10], "600 K": [0.012, 0.12, 1.2, 8.6], "900 K": [0.0098, 0.098, 0.95, 6.9]}}, "fermi_level_below_the_valence_band_top_eV": {"300 K": [-0.1, -0.04, 0.04, 0.2], "600 K": [-0.26, -0.14, -0.01, 0.18], "900 K": [-0.45, -0.27, -0.08, 0.15]}, "conductivity_mass_in_electron_masses": {"300 K": [1.6, 1.6, 1.7, 2.2], "600 K": [1.9, 1.9, 1.9, 2.5], "900 K": [2.3, 2.3, 2.4, 3.1]}, "seebeck_mass_in_electron_masses": {"300 K": [1.5, 1.5, 1.5, 1.5], "600 K": [1.5, 1.5, 1.5, 1.4], "900 K": [1.5, 1.5, 1.5, 1.4]}, "highest_power_factor_over_relaxation_time_1e10_W_per_m_K2_s": {"300 K": 4.7, "600 K": 11, "900 K": 14}, "doping_at_that_power_factor_per_cm3": {"300 K": 2e+20, "600 K": 3e+20, "900 K": 4e+20}, "seebeck_coefficient_at_that_power_factor_microvolt_per_K": {"300 K": 137, "600 K": 160, "900 K": 177}, "gap_of_these_bands_eV": 3.27}, "ground_state": {"method": "r²SCAN", "program": "dft", "energy_above_hull_meV_per_atom": 11, "magnetic_order": "none"}, "notes_on_the_results": {"notes": ["The bands are r²SCAN's, corrected by a fit to HSE06's own levels at 36 k-points. Near the edges the fit misses a point that is left out of it by about 6 meV, on average.", "The bands have a gap of 3.27 eV, against a gap of 2.21 eV in r²SCAN with spin–orbit coupling.", "Within 0.3 eV of their top, the valence bands have maxima at Γ (one valley)."]}, "run_times": {"this_property": ["r²SCAN+SOC single point with band energies, 7 runs (30 atoms, 36 k-points): from 21 s (bands at 4 k-points) to 63 s (bands at 37 k-points) on 16 vCPUs (AMD EPYC), summing to 5.0 min.", "Gaussian-process model of a hybrid's correction to the bands, 3 runs: 1 to 2 s each on 4 vCPUs (Intel Xeon), summing to 4 s.", "HSE06+SOC single point with band energies, 5 runs (30 atoms, 15 k-points, bands at 6 k-points, light settings): 1.8 to 1.9 min each on 32 vCPUs (AMD EPYC), summing to 9.4 min.", "BoltzTraP2, band interpolation and Boltzmann transport (30 atoms, 19 bands, 128 irreducible k-points): 5 s on 4 vCPUs (Intel Xeon).", "BoltzTraP2, band interpolation and search for valleys (30 atoms, 19 bands, 128 irreducible k-points): 2 s on 4 vCPUs (Intel Xeon).", "Together these used 6.3 vCPU-hours."]}}